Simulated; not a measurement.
{"formula": "RbCuTe", "space_group": "P-6m2", "property": "effective masses", "method": {"name": "r²SCAN+rVV10 without spin–orbit coupling or phonons, as the bare bands' conductivity masses, averaged over each edge's carriers at 300 K", "program": "The DFT code and BoltzTraP2 26.3.1", "known_error": "In our tests against HSE06 with spin–orbit coupling, r²SCAN's mean masses were 8% off for the electrons of 12 semiconductors and 13% off for the holes of nine, which were mostly too light."}, "notes": ["A carrier's mass is the harmonic mean over directions.", "The distance to the next band is the least at one k-point, among the states within 0.1 eV of the edge.", "Spin–orbit coupling on its heavy atoms can change the masses markedly.", "Spin–orbit coupling splits a degenerate valence top, and can make the holes' density-of-states mass lighter.", "The remaining notes are on the crystal's structure and ground state.", "r²SCAN+rVV10 puts Cu's and Ag's filled d levels too high, so such a compound's gap is typically 0.6 to 1.1 eV too narrow, and can close.", "With spin–orbit coupling a gap in r²SCAN+rVV10 is usually too narrow, so it needn't be nearer the real one than the gap without."], "caution": "The crystal's structure or ground state is in some doubt; see the notes after the results.", "structure": {"cell": {"a": 4.437, "c": 5.321}, "sites": [["Rb", "1a", 0, 0, 0], ["Cu", "1d", "1/3", "2/3", 0.5], ["Te", "1f", "2/3", "1/3", 0.5]], "relaxed_in": "r²SCAN+rVV10", "starting_structure": "a calculated one from the Alexandria database"}, "values": {"electron_mass_mₑ": 0.16, "electron_masses_by_direction_mₑ": {"in the ab plane": 0.12, "along c": 0.39}, "electron_density_of_states_mass_mₑ": 0.17, "effective_density_of_conduction_states_at_300_K_per_cm3": 1.8e+18, "conduction_bottom_at": "Γ", "distance_to_the_next_conduction_band_eV": 1.05, "hole_mass_mₑ": 0.43, "hole_masses_by_direction_mₑ": {"in the ab plane": 0.29, "along c": 7.6}, "hole_density_of_states_mass_mₑ": 1.2, "effective_density_of_valence_states_at_300_K_per_cm3": 3.5e+19, "valence_top_at": "A", "distance_to_the_next_valence_band_eV": 0.0}, "ground_state": {"method": "r²SCAN+rVV10", "program": "dft", "energy_above_hull_meV_per_atom": 14, "magnetic_order": "none"}, "notes_on_the_results": {"notes": ["Two bands meet at the valence top, to within 5 meV.", "The remaining notes are on the crystal's structure and ground state.", "Another structure of this formula, one from OQMD in space group C2/m, lies 11 meV per atom below the crystal."]}, "run_times": {"this_property": ["r²SCAN+rVV10 single point with band energies, 6 runs (3 atoms, 294 k-points): from 6 s (bands at 70 k-points) to 13 s (bands at 320 k-points) on 4 vCPUs (Intel Xeon), summing to 61 s.", "BoltzTraP2, band interpolation and Boltzmann transport (3 atoms, 3 bands, 418 irreducible k-points): 32 s on 4 vCPUs (AMD EPYC).", "Together these used 6.2 vCPU-minutes."]}}